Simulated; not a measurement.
{"formula": "HfZr3Cu2", "space_group": "P4/mmm", "property": "plasma frequency and Fermi velocity", "method": {"name": "r²SCAN", "program": "The DFT code and BoltzTraP2 26.3.1", "known_error": "In our tests on 28 metals, its plasma frequencies missed the measured ones by 13% in the median and were mostly too high, most of all in the magnets Fe and FeSn, at 1.7 and 2.6 times the measured."}, "notes": ["BoltzTraP2 interpolated the bands from 180 irreducible k-points. The sums over the Fermi surface are at 300 K, without spin–orbit coupling. The plasma frequency is Drude's, unscreened. All electrons are taken to have one mean free path λ, which isn't calculated. Correlations that make electrons heavier are left out.", "These are the figures of the magnetic order that is given, and can change much with that order.", "The remaining notes are on the crystal's structure and ground state.", "r²SCAN can give a metal moments that are too large, or that the real one lacks, and can choose the wrong order."], "caution": "The crystal's structure or ground state is in some doubt; see the notes after the results.", "structure": {"cell": {"a": 3.219, "c": 11.069}, "sites": [["Hf", "1a", 0, 0, 0], ["Zr", "1d", 0.5, 0.5, 0.5], ["Zr", "2h", 0.5, 0.5, 0.1955], ["Cu", "2g", 0, 0, 0.3484]], "relaxed_in": "r²SCAN", "starting_structure": "a calculated one from the Alexandria database"}, "values": {"plasma_frequency_eV": 3.59, "rms_fermi_velocity_1e5_m_per_s": 3.36, "resistivity_times_mean_free_path_1e-16_ohm_m2": 13.9, "lowest_plasma_frequency_eV": 3.12, "highest_plasma_frequency_eV": 3.8, "resistivity_times_mean_free_path_along_best_axis_1e-16_ohm_m2": 12.0, "resistivity_times_mean_free_path_along_worst_axis_1e-16_ohm_m2": 20.3, "spin_polarisation_of_current_percent": -12}, "ground_state": {"method": "r²SCAN", "program": "dft", "energy_above_hull_meV_per_atom": 59, "magnetic_order": "ferromagnetic", "kind_of_order_is_decided_in_this_method": false}, "notes_on_the_results": {"notes": ["The plasma frequency is 3.80 eV in the ab plane and 3.12 along c, with a root mean square of 3.59.", "The resistivity times λ is 12.0 × 10⁻¹⁶ Ω m² in the ab plane and 20.3 along c, with a harmonic mean of 13.9.", "The mean plasma frequency is 2.38 eV for the majority spin and 2.69 eV for the minority spin, which add in squares. In these sums the two spins have 0.39 and 0.45 states per eV and atom, with root-mean-square velocities of 3.26 and 3.45 × 10⁵ m/s. With one relaxation time, the current's spin polarisation is 12%, in favour of the minority spin.", "The remaining notes are on the crystal's structure and ground state.", "Another structure of this formula, one from OQMD in space group P4mm, lies 59 meV per atom below the crystal.", "The magnetic order is undecided, since the lowest states are too close to rank with confidence."]}, "run_times": {"this_property": ["r²SCAN single point with band energies, 3 runs (6 atoms, 968 k-points, spin-polarised): from 23 s (bands at 72 k-points) to 29 s (bands at 180 k-points) on 16 vCPUs (Intel Xeon), summing to 80 s.", "BoltzTraP2, band interpolation and Boltzmann transport, 2 runs (6 atoms, 12 bands): 9 s (72 irreducible k-points) and 9 s (180 irreducible k-points) on 4 vCPUs (AMD EPYC).", "Together these used 23 vCPU-minutes."]}}